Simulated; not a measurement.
{"formula": "YSiBO5", "space_group": "P3_1", "property": "refractive index and optical absorption", "method": {"name": "r²SCAN by independent particles, moved to HSE06's gap, without excitons, local fields, phonons or spin–orbit coupling", "program": "dft", "known_error": "In our tests on 54 crystals with direct gaps over 1.2 eV, it missed the refractive index measured below the gap by 3% on average, while Abbe numbers were about a quarter too high, and absorption near the edge was often only half the measured."}, "notes": ["The onsets share the error of HSE06's gap. In our tests on 19 crystals other than halides to which it gave over 6 eV, HSE06 missed the measured gap, mostly an edge of absorption, by 0.65 eV on average, and was usually too narrow.", "The remaining notes are on the crystal's structure and ground state.", "The gap in r²SCAN is typically 20 to 30% too narrow, by our tests."], "caution": "The crystal's structure or ground state is in some doubt; see the notes after the results.", "values": {"refractive_index_at_long_wavelengths": 1.74, "electronic_permittivity": 3.04, "refractive_index_at_589_nm": 1.76, "refractive_index_at_589_nm_by_polarisation": {"across c": 1.75, "along c": 1.77}, "birefringence_at_long_wavelengths": 0.014, "birefringence_at_589_nm": 0.015, "abbe_number": 71, "onset_of_direct_absorption_at_1_per_μm_eV": 7.65, "onset_above_band_gap_eV": 0.45, "onset_of_direct_absorption_at_10_per_μm_eV": 7.99, "direct_absorption_at_589_nm_per_μm": 0, "efficiency_of_an_ideal_solar_cell_0.5_μm_thick_by_direct_absorption_percent": 0.0}, "structure": {"cell": {"a": 6.661, "c": 6.535}, "sites": [["Y", "3a", 0.0011, 0.4217, 0], ["Si", "3a", 0.001, 0.4265, 0.4972], ["B", "3a", 0.1183, 0.1005, 0.3655], ["O", "3a", 0.0749, 0.0149, 0.5719], ["O", "3a", 0.1424, 0.3376, 0.3482], ["O", "3a", 0.1501, 0.613, 0.67], ["O", "3a", 0.359, 0.1615, 0.3066], ["O", "3a", 0.5189, 0.3803, 0.6622]], "relaxed_in": "r²SCAN", "starting_structure": "a guess, made by putting other elements into another crystal's structure, and relaxing or resizing it with learned potentials"}, "ground_state": {"method": "r²SCAN", "program": "dft", "energy_above_hull_meV_per_atom": 18, "magnetic_order": "none"}, "notes_on_the_results": {"notes": ["Every transition is moved up by 1.17 eV, which makes the least direct gap 7.27 eV, as in HSE06. The band gap in HSE06 is 7.20 eV, and without phonons nothing is absorbed between the two.", "The transition across r²SCAN's least direct gap, at Γ, is forbidden or nearly so: its Kane energy 2|p|²/m is under 0.01 eV. The first transition at that point whose mean Kane energy is 1 eV or more lies 0.71 eV higher.", "Direct absorption that is under 1 per μm, but can still matter in a thick piece, begins at the least direct gap of 7.27 eV.", "Some polarisation reaches 1 per μm at 7.37 eV, and at 7.65 eV all of them do, a spread of 0.28 eV. By axis, it is first reached at 7.65 eV across c and 7.37 eV along c. In between, the strongest absorption falls back to 1.0 per μm, at 7.65 eV.", "Up to 14 eV, the mean ε₂, smoothed, has a peak of 4.2 at 9.9 eV.", "The remaining notes are on the crystal's structure and ground state.", "Learned potentials relaxed some other structures of this formula and put them higher, and DFT didn't calculate them, so one may still be lower."]}, "run_times": {"this_property": ["HSE06 single point with band energies (24 atoms, 3×3×3 k-mesh, bands at 6 k-points): 36 s on 16 vCPUs (AMD EPYC).", "r²SCAN single point with independent-particle optics, 2 runs (24 atoms, 81 k-points): 36 s (1 k-point for the optics, 59 empty bands) and 8.5 min (79 empty bands) on 4 vCPUs (AMD EPYC).", "Together these used 46 vCPU-minutes."]}}